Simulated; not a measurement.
{"formula": "ScTiGe", "space_group": "P4/nmm", "property": "Bader charges", "method": {"name": "r²SCAN, with Bader's analysis of the density", "program": "our DFT code", "known_error": "In our tests on over 100 crystals, our DFT code's and VASP's mean charges of an element differed by 0.01 e in the median, and by about 0.3 e at most, in perchlorates, where our DFT code's match a calculation with all the electrons."}, "notes": ["A Bader charge is not an oxidation state: in a salt it's usually smaller, and in an alloy it also counts how the atoms share the space.", "Our own script averages the atoms' charges, and gives any maximum of the density on a bond between two like atoms of a non-metal or metalloid to those atoms.", "Electrons between the atoms, as in an electride, count as an atom's unless the density has a maximum there.", "The remaining notes are on the crystal's structure and ground state.", "r²SCAN can give a metal moments that are too large, or that the real one lacks, and can choose the wrong order."], "caution": "The crystal's structure or ground state is in some doubt; see the notes after the results.", "values": {"mean_charges_e": {"Sc": 1.51, "Ti": 0.66, "Ge": -2.17}, "mean_basin_volumes_Å3": {"Sc": 12.2, "Ti": 14.2, "Ge": 29.4}}, "structure": {"origin_choice": 2, "cell": {"a": 3.904, "c": 7.318}, "sites": [["Sc", "2c", 0.25, 0.25, 0.3454], ["Ti", "2a", 0.75, 0.25, 0], ["Ge", "2c", 0.25, 0.25, 0.7364]], "relaxed_in": "r²SCAN", "starting_structure": "a calculated one from the Open Quantum Materials Database"}, "ground_state": {"method": "r²SCAN", "program": "our DFT code", "energy_above_hull_meV_per_atom": 0, "magnetic_order": "antiferromagnetic", "kind_of_order_is_decided_in_this_method": false}, "notes_on_the_results": {"notes": ["The remaining notes are on the crystal's structure and ground state.", "The magnetic order is undecided, since the lowest states are too close to rank with confidence.", "In its magnetic order, a distortion shifts atoms by up to 0.02 Å, which is averaged out in the structure that is given."]}, "run_times": {"this_property": ["Our DFT code, r²SCAN single point with Bader charges (24 atoms, 256 k-points, spin-polarised): 2.4 min on 16 vCPUs (AMD EPYC)."]}}